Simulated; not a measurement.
{"material": "amorphous SiO₂/largely crystalline HfO₂ with an oxide layer of 75% Ta and 25% V", "family": "dipole layers between amorphous silica and largely crystalline hafnia", "design": {"dopant": "Ta", "codopant": "V", "share": 25}, "added_cations_1e14_per_cm2": {"Ta": 5.44, "V": 1.81}, "method": "Learned potentials made this structure. NEP89 quenched the two films, and PET-MAD relaxed them, and then, with every mass set to 25 u, melted the middle of the stack at 5000 K, held it at 3200 K for 4.5 ps, cooled it to 1400 K in 9 ps and then to 100 K, and relaxed it. r²SCAN at 500 eV (PAW, Γ point, dipole correction) then relaxed it for up to 12 steps, towards 0.12 eV/Å. Atoms tagged 0 stayed where the potentials put them, and those tagged 2 moved as one body. The undoped stacks' and crystalline oxides' values were calculated beforehand in the DFT code, with the same PAW files. A threshold shift is the vacuum step of a blank, which is the same stack with a layer of HfO₂, less this stack's.", "check_against_measurements": "This method missed its check: for six elements, differences between mean shifts were 0.32 V off, where 0.25 was allowed and predicting no change gives 0.44. That supports a large change's direction, and not its size. The other quantities are unchecked. No measured shift was compared for V.", "limits": "There is no silicon channel, gate metal or fixed charge, and the layer was put at the interface by hand. The potentials have no explicit long-range electrostatics. PET-MAD's energies favour large dipoles more than r²SCAN's do, so it probably exaggerates differences between layers. The slab's free faces can set its gap. The melt's height is fixed by an assumed volume for each oxide, which the added thickness mostly repeats.", "note": "This is one small glass. Its step scatters from glass to glass by 0.6 to 1.2 V, depending on the layer, so only the mean of many is a prediction. A state's shares are as the DFT code divides it among the atoms, and another division would give other shares.", "zero_of_the_shifts": "The blank only adds HfO₂ to HfO₂, which should shift nothing, yet its vacuum step lies 0.26 ± 0.05 V from that of the stack with no layer, for an unknown cause. So the zero of these shifts is unsure by about that much, and those from the blank were mostly more negative than the measured ones. This layer's mean shift is negative from the blank and positive from the stack with no layer, so the calculation doesn't show which way it moves a threshold.", "threshold_shift_of_all_cells_V": {"mean": -0.199, "standard_error": 0.051, "cells": 126, "mean_from_the_stack_with_no_layer": 0.058}, "r2SCAN": {"vacuum_step_hafnia_less_silica_eV": -1.206, "slab_gap_eV": 3.377, "highest_filled_state_shares": {"O": 0.96, "Si": 0.0, "Hf": 0.01, "V": 0.02, "Ta": 0.01}, "lowest_empty_state_shares": {"O": 0.27, "Si": 0.0, "Hf": 0.01, "V": 0.62, "Ta": 0.1}, "threshold_shift_V": -0.421, "largest_force_left_eV_per_angstrom": 0.117, "dopants": {"Ta": {"effective_coordination_number": 5.06, "oxygen_bond_angstrom": 1.94, "share_of_its_oxygens_on_Si": 0.23, "share_of_its_oxygens_on_Hf": 0.46}, "V": {"effective_coordination_number": 3.53, "oxygen_bond_angstrom": 1.691, "share_of_its_oxygens_on_Si": 0.12, "share_of_its_oxygens_on_Hf": 0.12}}, "Si_O_Si_bridges": 44, "oxygens_on_one_Si": 8, "O_O_bonds": 0}, "structure_from_the_learned_potentials": {"cell_angstrom": [10.5, 10.5, 30.0], "elements": "O O O Si O Si Si Si O O O O O O Si O Si Si O O O O O O Si O Si O O Si Si Si O Si O O O Si Si O O O O O O O O Si O O O Si O Si O O O O O O Si O Si O Si O Si O Si O Si O O O O O O O Hf O O O O O O Hf Hf Hf O Hf O Hf O O Hf O O O O O O O O O O Hf O O Hf O O O O Hf O Hf Hf O O O O Hf O Hf O O Hf O O O Hf Hf O O Hf Hf Hf Hf O Hf Hf O O Hf O O O O O O O V Ta O Ta Ta O O O O O Ta O Ta V O O O O O O Ta", "tags": "1010001111111110011110001100010101011111001110111010111000000010011100001121121121221222111112221212112112221122111122222121122111112122222122211111111111111111111111111111", "positions_angstrom": [[7.02, 2.91, 12.728], [4.009, 0.845, 5.842], [8.027, 5.025, 18.613], [4.506, 9.771, 5.957], [3.148, 3.468, 6.309], [2.521, 4.906, 6.906], [3.237, 5.232, 9.889], [9.363, 2.962, 9.36], [8.414, 7.562, 20.436], [1.134, 3.934, 12.249], [9.411, 3.288, 13.253], [0.299, 6.652, 12.527], [2.112, 6.222, 10.534], [8.173, 1.27, 14.549], [8.282, 3.803, 12.23], [4.399, 2.02, 8.202], [7.486, 9.611, 6.148], [4.499, 0.884, 9.456], [0.896, 2.281, 14.484], [5.725, 10.26, 9.547], [8.368, 5.454, 12.398], [7.993, 0.663, 6.007], [10.472, 0.589, 6.392], [8.596, 8.468, 5.734], [3.166, 9.399, 11.1], [6.576, 7.748, 11.257], [9.773, 7.464, 6.29], [3.448, 8.718, 5.246], [9.188, 4.302, 8.42], [3.844, 1.364, 12.128], [3.411, 1.947, 6.905], [7.735, 8.904, 11.406], [0.634, 7.739, 5.401], [8.272, 7.25, 15.959], [2.069, 1.305, 7.563], [1.148, 10.129, 15.154], [9.106, 6.918, 14.601], [1.102, 7.273, 11.259], [1.595, 2.995, 11.025], [8.484, 3.305, 10.678], [2.666, 6.396, 6.198], [0.243, 10.16, 8.787], [8.528, 9.188, 9.983], [3.164, 10.424, 9.794], [2.292, 1.759, 11.822], [9.349, 5.873, 6.217], [4.086, 8.135, 10.805], [0.424, 3.57, 13.652], [10.49, 7.686, 10.208], [8.902, 1.745, 8.286], [4.752, 1.854, 13.362], [9.834, 4.478, 6.931], [4.698, 5.659, 10.524], [9.228, 6.751, 12.994], [0.38, 2.672, 9.971], [1.863, 9.152, 7.086], [10.144, 7.732, 7.867], [6.03, 9.548, 5.376], [9.42, 3.087, 6.126], [0.948, 4.583, 7.08], [9.185, 1.55, 6.685], [3.348, 5.159, 8.263], [5.296, 7.167, 10.461], [7.209, 9.273, 7.711], [2.166, 7.961, 5.972], [0.644, 4.881, 14.586], [9.929, 8.759, 9.17], [8.726, 8.19, 12.444], [1.078, 0.036, 7.447], [4.611, 9.432, 7.555], [5.838, 8.989, 8.509], [5.655, 7.423, 8.898], [4.77, 0.617, 17.367], [3.132, 4.274, 20.848], [1.761, 4.268, 24.702], [3.375, 6.14, 19.124], [5.948, 4.252, 21.12], [4.2, 0.759, 24.752], [9.927, 0.74, 19.369], [7.284, 0.303, 17.125], [1.796, 2.522, 22.745], [0.285, 6.065, 19.321], [1.76, 0.768, 24.698], [7.012, 7.763, 24.703], [6.351, 2.676, 16.31], [5.637, 4.263, 23.228], [0.389, 4.265, 23.226], [8.306, 6.012, 24.326], [0.657, 4.223, 21.027], [7.371, 2.457, 20.625], [7.236, 5.951, 16.037], [1.887, 6.055, 20.616], [5.828, 6.143, 19.394], [4.202, 4.261, 24.753], [5.637, 0.761, 23.23], [9.45, 0.764, 24.754], [8.534, 4.189, 20.866], [1.798, 9.513, 22.744], [0.74, 9.537, 19.026], [9.453, 4.263, 24.752], [3.189, 0.835, 20.778], [0.522, 4.393, 17.443], [9.769, 2.516, 22.936], [8.665, 2.374, 18.926], [0.676, 7.855, 21.049], [8.304, 9.511, 24.328], [9.774, 9.516, 22.939], [4.521, 2.511, 22.939], [7.352, 9.48, 20.583], [3.507, 2.631, 18.831], [7.047, 6.014, 22.743], [9.772, 6.014, 22.933], [3.205, 7.732, 20.959], [4.653, 4.38, 19.529], [5.855, 7.907, 21.104], [9.968, 4.097, 19.241], [8.303, 2.513, 24.329], [4.522, 9.51, 22.936], [7.048, 9.508, 22.745], [7.012, 4.265, 24.699], [1.762, 7.762, 24.696], [4.715, 0.699, 19.439], [1.798, 6.01, 22.74], [9.926, 7.938, 19.05], [2.498, 1.472, 16.518], [4.522, 6.011, 22.936], [0.386, 0.767, 23.229], [5.967, 0.673, 21.073], [3.522, 9.405, 19.215], [5.909, 2.505, 19.253], [2.019, 9.505, 20.634], [2.059, 2.533, 20.622], [9.454, 7.762, 24.749], [5.967, 9.432, 19.091], [0.389, 7.762, 23.224], [5.64, 7.761, 23.229], [3.053, 6.01, 24.325], [3.052, 2.513, 24.327], [4.202, 7.76, 24.753], [7.374, 5.848, 20.647], [3.054, 9.51, 24.326], [7.046, 2.512, 22.746], [7.009, 0.762, 24.699], [4.244, 2.572, 16.901], [4.383, 6.48, 15.077], [2.107, 6.902, 16.517], [9.267, 7.393, 17.225], [4.937, 7.847, 17.469], [1.794, 8.71, 11.585], [4.723, 1.758, 10.801], [0.696, 2.427, 19.181], [1.037, 1.069, 15.793], [4.596, 7.761, 19.557], [5.149, 4.417, 17.518], [1.595, 5.1, 16.182], [5.797, 9.637, 16.508], [10.023, 1.06, 16.933], [5.946, 0.068, 14.825], [7.203, 8.46, 15.913], [4.08, 9.077, 15.513], [3.797, 10.249, 12.312], [6.602, 1.118, 13.398], [8.642, 3.568, 16.434], [8.251, 1.675, 16.358], [3.778, 7.515, 16.116], [8.489, 0.75, 20.884], [3.033, 3.99, 16.031], [8.719, 9.602, 19.055], [7.159, 10.304, 12.12], [0.665, 0.709, 21.073], [2.799, 3.734, 10.266], [7.069, 4.455, 17.074]]}, "structure_after_r2SCAN": {"cell_angstrom": [10.5, 10.5, 30.0], "elements": "O O O Si O Si Si Si O O O O O O Si O Si Si O O O O O O Si O Si O O Si Si Si O Si O O O Si Si O O O O O O O O Si O O O Si O Si O O O O O O Si O Si O Si O Si O Si O Si O O O O O O O Hf O O O O O O Hf Hf Hf O Hf O Hf O O Hf O O O O O O O O O O Hf O O Hf O O O O Hf O Hf Hf O O O O Hf O Hf O O Hf O O O Hf Hf O O Hf Hf Hf Hf O Hf Hf O O Hf O O O O O O O V Ta O Ta Ta O O O O O Ta O Ta V O O O O O O Ta", "tags": "1010001111111110011110001100010101011111001110111010111000000010011100001121121121221222111112221212112112221122111122222121122111112122222122211111111111111111111111111111", "positions_angstrom": [[7.097, 2.776, 12.72], [4.009, 0.845, 5.842], [8.296, 4.623, 18.484], [4.506, 9.771, 5.957], [3.148, 3.468, 6.309], [2.521, 4.906, 6.906], [3.296, 5.194, 9.882], [9.414, 2.943, 9.337], [8.703, 7.164, 20.3], [1.093, 3.815, 12.165], [9.442, 3.221, 13.334], [0.391, 6.538, 12.445], [2.199, 6.201, 10.513], [8.379, 0.981, 14.377], [8.349, 3.691, 12.244], [4.399, 2.02, 8.202], [7.486, 9.611, 6.148], [4.53, 0.884, 9.464], [1.001, 2.074, 14.353], [5.754, 10.265, 9.534], [8.44, 5.344, 12.345], [7.993, 0.663, 6.007], [10.472, 0.589, 6.392], [8.596, 8.468, 5.734], [3.242, 9.369, 11.121], [6.657, 7.621, 11.245], [9.773, 7.464, 6.29], [3.448, 8.718, 5.246], [9.188, 4.302, 8.42], [3.924, 1.333, 12.16], [3.411, 1.947, 6.905], [7.804, 8.777, 11.4], [0.634, 7.739, 5.401], [8.51, 6.925, 15.893], [2.069, 1.305, 7.563], [1.358, 9.868, 14.773], [9.322, 6.707, 14.525], [1.197, 7.244, 11.236], [1.653, 2.92, 10.957], [8.588, 3.208, 10.697], [2.666, 6.396, 6.198], [0.243, 10.16, 8.787], [8.564, 9.096, 9.978], [3.214, 10.397, 9.814], [2.378, 1.721, 11.795], [9.349, 5.873, 6.217], [4.179, 8.112, 10.845], [0.497, 3.406, 13.604], [10.611, 7.698, 10.18], [8.902, 1.745, 8.286], [4.828, 1.753, 13.432], [9.834, 4.478, 6.931], [4.762, 5.606, 10.503], [9.334, 6.615, 12.92], [0.461, 2.632, 9.864], [1.863, 9.152, 7.086], [10.144, 7.732, 7.867], [6.03, 9.548, 5.376], [9.42, 3.087, 6.126], [0.948, 4.583, 7.08], [9.185, 1.55, 6.685], [3.348, 5.159, 8.263], [5.348, 7.116, 10.458], [7.209, 9.273, 7.711], [2.166, 7.961, 5.972], [0.851, 4.688, 14.537], [9.97, 8.742, 9.17], [8.804, 8.068, 12.433], [1.078, 0.036, 7.447], [4.611, 9.432, 7.555], [5.838, 8.989, 8.509], [5.655, 7.423, 8.898], [4.997, 0.261, 17.238], [3.442, 3.869, 20.698], [2.095, 3.861, 24.538], [3.655, 5.737, 18.965], [6.265, 3.858, 20.95], [4.534, 0.352, 24.587], [10.218, 0.337, 19.222], [7.541, -0.023, 16.987], [2.13, 2.114, 22.581], [0.565, 5.663, 19.189], [2.094, 0.361, 24.534], [7.346, 7.356, 24.538], [6.606, 2.328, 16.101], [5.971, 3.855, 23.064], [0.723, 3.858, 23.062], [8.639, 5.604, 24.162], [0.972, 3.814, 20.854], [7.681, 2.062, 20.463], [7.491, 5.617, 15.929], [2.19, 5.643, 20.455], [6.116, 5.745, 19.224], [4.536, 3.854, 24.588], [5.971, 0.353, 23.065], [9.784, 0.357, 24.59], [8.852, 3.785, 20.715], [2.132, 9.106, 22.58], [1.038, 9.143, 18.873], [9.787, 3.856, 24.588], [3.495, 0.457, 20.63], [0.869, 4.013, 17.326], [10.102, 2.109, 22.772], [8.95, 1.966, 18.759], [0.988, 7.46, 20.883], [8.638, 9.104, 24.163], [10.108, 9.109, 22.774], [4.854, 2.104, 22.774], [7.643, 9.086, 20.405], [3.779, 2.246, 18.643], [7.381, 5.606, 22.579], [10.106, 5.606, 22.769], [3.511, 7.324, 20.807], [4.944, 3.974, 19.371], [6.154, 7.529, 20.925], [10.264, 3.694, 19.078], [8.636, 2.106, 24.165], [4.856, 9.103, 22.772], [7.382, 9.1, 22.581], [7.346, 3.858, 24.535], [2.096, 7.355, 24.532], [5.001, 0.332, 19.292], [2.132, 5.603, 22.576], [10.227, 7.542, 18.944], [2.765, 1.096, 16.235], [4.856, 5.604, 22.772], [0.72, 0.36, 23.064], [6.282, 0.26, 20.901], [3.82, 9.023, 19.084], [6.197, 2.116, 19.114], [2.323, 9.118, 20.474], [2.355, 2.138, 20.447], [9.788, 7.354, 24.584], [6.262, 9.05, 18.882], [0.723, 7.355, 23.06], [5.974, 7.353, 23.065], [3.387, 5.603, 24.16], [3.386, 2.105, 24.163], [4.536, 7.353, 24.588], [7.679, 5.435, 20.474], [3.387, 9.102, 24.162], [7.38, 2.104, 22.582], [7.343, 0.355, 24.535], [4.491, 2.202, 16.675], [4.647, 6.075, 14.938], [2.405, 6.58, 16.407], [9.517, 7.0, 17.143], [5.172, 7.476, 17.323], [1.885, 8.665, 11.62], [4.792, 1.735, 10.825], [0.975, 2.017, 19.017], [1.27, 0.751, 15.534], [4.883, 7.36, 19.406], [5.406, 4.018, 17.365], [1.907, 4.769, 16.067], [6.031, 9.298, 16.423], [10.303, 0.688, 16.694], [6.13, -0.177, 14.762], [7.445, 8.135, 15.87], [4.4, 8.704, 15.326], [3.878, 10.217, 12.328], [6.695, 0.962, 13.377], [8.903, 3.215, 16.324], [8.515, 1.32, 16.195], [4.058, 7.154, 15.944], [8.8, 0.353, 20.733], [3.317, 3.641, 15.816], [9.012, 9.204, 18.902], [7.212, 10.176, 12.072], [0.978, 0.308, 20.909], [2.868, 3.696, 10.257], [7.325, 4.099, 16.932]]}, "run_times": ["melt and quench of 2 cells with the learned potential PET-MAD, 64 runs (172 atoms): 2,149 to 5,078 s each on 4 vCPUs (AMD EPYC, Intel Xeon).", "r²SCAN relaxation, 128 runs (172 atoms): 144 to 738 s each on 16 vCPUs (AMD EPYC, Intel Xeon).", "HSE06 single point, 4 runs (172 atoms): 580 to 1,245 s each on 16 vCPUs (AMD EPYC, Intel Xeon)."]}